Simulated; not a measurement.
{"formula": "AgCd2GaSe2S2", "space_group": "Pm", "property": "orbital make-up of the electronic states", "method": {"name": "r²SCAN+rVV10, with Löwdin's projections of the states", "program": "our DFT code", "known_error": "In our tests on 61 crystals, our DFT code and VASP agreed within 0.05 eV on a centre and 1 point on a share nine times in ten, but another choice of orbitals often changes a share by 10 to 60% of itself, and typically moves a centre by 0.1 eV, or by 0.3 for an early metal's d and 0.7 for a metal's p."}, "notes": ["Our DFT code projects the states on free atoms' orbitals, made orthogonal by Löwdin's method, and our own script averages over energy, so counts and shares are approximate.", "A shell's centre is the mean energy of the middle 80% of its filled states, over all its element's atoms, and its marks are the means around their 10% and 90% points. Its count includes its share of the bonds, so a formally empty shell has one too.", "In our tests against measurement (in arXiv:1505.05245 and arXiv:2007.11150), r²SCAN put the d states of Zn and Cd 1.6 to 3.2 eV too high.", "Energies are from the Fermi level, and states are counted down to −12 eV, or −17 for Cd 4d, Ga 4s, Ga 4p, Se 4p and S 3p. A shell may have gaps between its marks, so its centre is a mean and needn't be a level. Weight in a distant band can pull a mark far out, and the centre too.", "Densities of states are of both spins, and are converged to about 5%, except beside narrow peaks and in dips. Those at the Fermi level are averaged over about 0.1 eV, so beside a steep edge they take in its tail.", "The rest of the states lies in shells that aren't named, such as most elements' outer s, or in no orbital, as between the atoms. Most metals' empty p shells aren't projected on, so their neighbours' counts and shares take in part of that weight.", "These states are calculated without spin–orbit coupling, which would split Se 4p.", "The remaining notes are on the crystal's structure and ground state.", "r²SCAN+rVV10 puts Cu's and Ag's filled d levels too high, so such a compound's gap is typically 0.6 to 1.1 eV too narrow, and can close."], "values": {"filled_shells": {"Ag 4d": {"electrons_per_atom": 9.8, "centre_eV": -3.52, "lower_mark_eV": -4.8, "upper_mark_eV": -1.4}, "Cd 4d": {"electrons_per_atom": 10.0, "centre_eV": -8.97, "lower_mark_eV": -9.2, "upper_mark_eV": -8.6}, "Ga 4s": {"electrons_per_atom": 1.0, "centre_eV": -8.49, "lower_mark_eV": -14.5, "upper_mark_eV": -5.7}, "Ga 4p": {"electrons_per_atom": 1.6, "centre_eV": null, "lower_mark_eV": null, "upper_mark_eV": -3.0}, "Se 4p": {"electrons_per_atom": 4.9, "centre_eV": -3.41, "lower_mark_eV": -6.2, "upper_mark_eV": -1.4}, "S 3p": {"electrons_per_atom": 5.0, "centre_eV": -3.61, "lower_mark_eV": -6.2, "upper_mark_eV": -1.2}}, "states_at_the_fermi_level_per_eV_per_atom": 0.044, "mean_states_per_eV_per_atom_in_ranges_from_the_fermi_level": {"−1.5 to 0 eV": 0.32, "−0.3 to 0 eV": 0.13, "0 to 0.3 eV": 0.025, "0 to 1.5 eV": 0.087}, "shares_at_the_fermi_level_percent": {"S 3p": 49, "Ag 4d": 23, "Se 4p": 13, "Ga 4s": 4, "Ga 4p": 2, "Cd 4d": 1, "the rest": 7}, "states_at_the_fermi_level_per_eV_per_atom_of_its_element": {"Ag 4d": 0.081, "Cd 4d": 0.002, "Ga 4s": 0.015, "Ga 4p": 0.008, "Se 4p": 0.023, "S 3p": 0.087}}, "structure": {"cell": {"a": 6.802, "b": 4.057, "c": 7.253, "beta": 91.28}, "sites": [["Ag", "1a", 0, 0, 0], ["Cd", "1b", 0.0036, 0.5, 0.478], ["Cd", "1b", 0.5336, 0.5, 0.1313], ["Ga", "1a", 0.5109, 0, 0.6379], ["Se", "1a", 0.377, 0, 0.9408], ["Se", "1a", 0.8592, 0, 0.6602], ["S", "1b", 0.3934, 0.5, 0.4826], ["S", "1b", 0.8923, 0.5, 0.1574]], "relaxed_in": "r²SCAN+rVV10", "starting_structure": "a calculated one from the Materials Project"}, "ground_state": {"method": "r²SCAN+rVV10", "program": "our DFT code", "energy_above_hull_meV_per_atom": 114, "magnetic_order": "none"}, "notes_on_the_results": {"notes": ["Part of Ga 4p lies far down, among the s bands, which pull its lower mark down to −14.0 eV, and can pull its centre too, which comes out at −7.19 eV, so neither is given as a value.", "Within 1.5 eV of the Fermi level the density of states, per eV and atom and averaged over about 0.1 eV, is highest (0.81) at the lower end of that range. Within 1.5 eV of the Fermi level it is lowest (0.023) at +0.10 eV.", "The remaining notes are on the crystal's structure and ground state.", "Another structure of this formula, one from the Materials Project in space group Cm, lies 30 meV per atom below the crystal."]}, "run_times": {"this_property": ["Our DFT code, r²SCAN+rVV10 single point with density of states (8 atoms, 225 k-points, 1,440-point k-mesh for the density of states): 50 s on 16 vCPUs (AMD EPYC)."]}}